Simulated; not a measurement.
{"formula": "MnAu4Zn3", "space_group": "I4/mmm", "property": "magnetic ground state among collinear orders", "method": {"name": "r²SCAN", "program": "dft", "known_error": "On metals of V to Ni other than oxides and halides in our tests, it told rightly whether a magnet has a net moment or is an antiferromagnet in 82 of 96, made strong magnets' net moments 14% too large on average, and gave moments to 13 of 22 that have no magnetic order. Its competing phases and elements may have used any of our builds. Put on one zero, their energies agreed within 0.13 meV per atom in nine of ten, but about one magnetic run in fifty ended in another state."}, "notes": ["The moments are spins alone, and a site's is that within a sphere whose radius is about 0.4 of its atom's shortest bond.", "The values with spin–orbit coupling rest on a further run, with no atom moved and the spins started along c. All the others leave it out.", "Moments that are too large can reverse the polarisation's sign, as they do in iron.", "In our tests r²SCAN made most magnetic metals' net moments too large, a few by over half. A weak moment can be several times too large, and even a large one may not be real."], "caution": "Some of these results are doubtful; see the notes after them.", "structure": {"cell": {"a": 4.492, "c": 12.543}, "sites": [["Mn", "2a", 0, 0, 0], ["Au", "8g", 0, 0.5, 0.1266], ["Zn", "2b", 0, 0, 0.5], ["Zn", "4e", 0, 0, 0.2493]], "relaxed_in": "r²SCAN", "starting_structure": "a calculated one from the Alexandria database"}, "values": {"magnetic_order": "ferromagnetic", "kind_of_order_is_decided_in_this_method": true, "net_moment_μB_per_formula_unit": 4.28, "magnetisation_T": 0.39, "site_moments_μB": {"Mn": 4.15}, "spin_polarisation_at_fermi_level_percent": -2, "with_spin_orbit": {"sizes_of_spin_moments_μB": {"Mn": 4.16}, "net_spin_moment_μB_per_formula_unit": 4.34}, "without_it_on_the_same_k_points": {"sizes_of_spin_moments_μB": {"Mn": 4.17}, "net_spin_moment_μB_per_formula_unit": 4.37}, "list_of_orders": [{"order": "parallel spins", "energy_meV_per_magnetic_atom": 0}, {"order": "spins opposed in none of the Mn–Mn pairs at 4.46 Å and half at 7.10 Å", "energy_meV_per_magnetic_atom": 29}, {"order": "spins opposed in none of the Mn–Mn pairs at 4.46 Å and all at 7.10 Å", "energy_meV_per_magnetic_atom": 41}, {"order": "spins opposed in all of the Mn–Mn pairs at 4.46 Å and half at 7.10 Å", "energy_meV_per_magnetic_atom": 43}]}, "ground_state": {"method": "r²SCAN", "program": "dft", "energy_above_hull_meV_per_atom": 8}, "notes_on_the_results": {"notes": ["By their coarse meshes of k-points, the list's energies can be several meV off.", "The polarisation is averaged over about 0.1 eV, and is negative since it favours the minority spin.", "This is the lowest state found from five collinear starts. The list's distances and energies, per Mn, are from rougher runs with fewer k-points, on the structure to which parallel spins first relaxed. With the two compared states relaxed and with the full k-points, the best other state (spins opposed in none of the pairs at 4.46 Å and all at 7.10 Å) lies 25 meV per Mn higher. The list leaves out further states, from +56 up."]}}